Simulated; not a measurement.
{"formula": "C6H6NO6PZn", "space_group": "P2_1/m", "property": "effective masses", "method": {"name": "r²SCAN+rVV10 without spin–orbit coupling or phonons, as the bare bands' conductivity masses, averaged over each edge's carriers at 300 K", "program": "The DFT code and BoltzTraP2 26.3.1"}, "notes": ["A carrier's mass is the harmonic mean over directions.", "The distance to the next band is the least at one k-point, among the states within 0.1 eV of the edge.", "A density-of-states mass gives the effective density of states at 300 K, and can lie under the conductivity mass where a band isn't parabolic.", "Values are capped at 50 mₑ. A heavier mass is only rough, and the interpolation's noise can make it far too light.", "Coordinates of k are in the reciprocal axes of the conventional cell.", "The remaining notes are on the crystal's structure and ground state.", "The gap in r²SCAN+rVV10 is typically 20 to 30% too narrow, by our tests."], "caution": "Some of these results are doubtful; see the notes after them.", "structure": {"cell": {"a": 8.007, "b": 6.48, "c": 8.986, "beta": 114.75}, "sites": [["N", "2e", 0.0301, 0.25, 0.2396], ["H", "2e", 0.2091, 0.25, 0.6521], ["H", "2e", 0.4818, 0.25, 0.3302], ["H", "2e", 0.8073, 0.25, 0.7308], ["H", "2e", 0.9073, 0.25, 0.4002], ["H", "4f", 0.479, 0.6334, 0.8977], ["Zn", "2e", 0.7839, 0.25, 0.0281], ["C", "2e", 0.0386, 0.25, 0.3918], ["C", "2e", 0.1853, 0.25, 0.2167], ["C", "2e", 0.204, 0.25, 0.5296], ["C", "2e", 0.357, 0.25, 0.3495], ["C", "2e", 0.3661, 0.25, 0.5071], ["C", "2e", 0.5454, 0.25, 0.6537], ["P", "2e", 0.1629, 0.25, 0.0048], ["O", "2e", 0.5488, 0.25, 0.7916], ["O", "2e", 0.605, 0.25, 0.1455], ["O", "2e", 0.6911, 0.25, 0.6224], ["O", "2e", 0.9548, 0.25, 0.9022], ["O", "4f", 0.2613, 0.0588, 0.9853]], "relaxed_in": "r²SCAN+rVV10", "starting_structure": "a measured one from the Crystallography Open Database"}, "values": {"electron_mass_mₑ": 13, "electron_masses_by_direction_mₑ": {"at 5° from [101]": 9.1, "along b": 9.9, "at 2° from [10−1]": "over 50"}, "electron_mass_within_layers_mₑ": 9.5, "electron_density_of_states_mass_mₑ": 11, "effective_density_of_conduction_states_at_300_K_per_cm3": 8.9e+20, "conduction_bottom_at": "near k = (0.28, 0, 0.17)", "distance_to_the_next_conduction_band_eV": 0.0, "hole_mass_mₑ": 1.9, "hole_masses_by_direction_mₑ": {"along b": 0.73, "at 3° from [101]": 5.9, "at 4° from [10−1]": 32}, "hole_mass_within_layers_mₑ": 1.3, "hole_density_of_states_mass_mₑ": 5.3, "effective_density_of_valence_states_at_300_K_per_cm3": 3.1e+20, "valence_top_at": "zone-boundary point k = (0.5, 0.5, −0.5)", "distance_to_the_next_valence_band_eV": 0.0}, "ground_state": {"method": "r²SCAN+rVV10", "program": "dft", "energy_above_hull_meV_per_atom": 183, "magnetic_order": "none"}, "notes_on_the_results": {"notes": ["Electrons, whose edge lies at a point near k = (0.28, 0, 0.17): 9.08 mₑ at 5° from [101], 9.94 along b and 70 at 2° from [10−1], with a harmonic mean of 13.3. Within the layers the mass runs from 9.14 mₑ along [101] to 9.94 along b, with a harmonic mean of 9.52. Their density-of-states mass, with all bands and valleys, is 10.8 mₑ. At the edge's own wavevector, the next band lies 0.15 eV higher. Among the states within 0.1 eV of the edge, that vertical distance falls to zero.", "Two bands meet at the valence top."], "on_the_method": {"known_error": "We have no test on bands as narrow as its electrons', whose masses depend strongly on the functional, and whose real carriers often hop as small polarons, while in our tests the holes' masses of nine semiconductors were 13% off HSE06's."}}, "run_times": {"this_property": ["r²SCAN+rVV10 single point with band energies, 6 runs (42 atoms, 24 k-points): from 10 s (bands at 2 k-points) to 38 s (bands at 320 k-points) on 16 vCPUs (AMD EPYC), summing to 2.6 min.", "BoltzTraP2, band interpolation and Boltzmann transport (42 atoms, 4 bands, 523 irreducible k-points): 5 s on 4 vCPUs (AMD EPYC).", "Together these used 41 vCPU-minutes."]}}